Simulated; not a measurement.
{"step": "AlHI2* → AlI2* + H*", "face": "RhAl(110)", "about": "Part of a network of reactions for the thermal atomic layer deposition of RhAl on itself. The slab was cut from the crystal at rev-vdW-DF2's lattice (a = 2.990 Å), and is 6.4 Å thick, with its lowest 50% of atoms held and Al and Rh outermost. In rev-vdW-DF2 it had the lowest surface energy of 8 endings of 5 low-index faces that aren't polar, each in its smallest cell, at chemical potentials midway between those of the film's equilibria with its two neighbouring solids. In rev-vdW-DF2's tests of this slab with Cl, CO and an adatom, a finer k-mesh than the energies' moved an energy of adsorption by up to 0.04 eV (2.3%), a wider cell (where the site was the same) by 0.009 eV (0.5%), and more held layers by 0.06 eV (3.7%), where the percentages are of those energies' mean size.", "method": "Plane-wave PAW DFT in our DFT code. rev-vdW-DF2 made the structures and vibrations, from starts that learned potentials proposed, and r²SCAN+rVV10, optB88-vdW and RPBE are single points on those structures. optB88-vdW is close kin to rev-vdW-DF2, so their agreement shows little, and RPBE has no dispersion, so it binds large fragments too weakly. A star marks what is adsorbed. Each fragment is alone in its cell on a clean face, where a film that grows is crowded and rough. Energies are electronic, with no zero-point energy unless they say so. The slab is Al32Rh32, with its lowest 32 atoms held, in a cell of 1.01 nm² by 22.5 Å, with a dipole correction. Its k-mesh is 2×2 shifted for structures and 3×3 for energies, which are extrapolated from a Gaussian smearing of 0.2 eV. Each energy had a search for lower electronic states. rev-vdW-DF2's also tested for a magnet, and the other methods have spin only where it found one. Reactants and products are each at their lowest found, and apart, from runs that aren't among those timed here.", "search": "The learned potential PET-MAD began 36 scans and 80 guesses with the bonds half made, and refined the lowest.", "known_errors": ["Against 9 binding energies of H, O and small molecules on Ru, Rh and Ir, derived from measurements, the mean absolute error was 0.33 eV (29% of the mean size) in rev-vdW-DF2, 0.49 (43%) in r²SCAN+rVV10, 0.33 (29%) in optB88-vdW and 0.29 (25%) in RPBE. In rev-vdW-DF2, all of them were too strong. RPBE's error is mostly that of NH₃ and two alkanes, which it binds too weakly or not at all. In rev-vdW-DF2, 7 differences between them of over 0.2 eV (0.61 on average) were 25% off, and 100% had the right sign. So rev-vdW-DF2 missed our pass mark (0.2 eV and 25%, with differences under 50% off and 85% right in sign). Trends between faces are barely tested. No measured case had a halogen, a precursor or a large ligand, or was on Mo or a compound.", "In all 26 whole reactions that were checked against tabulated enthalpies (of metal halides, carbonyls and RuO₄), all four methods put the way from the gaseous precursor to the film too far uphill, by a mean 1.6 to 1.9 eV a molecule (47% to 57% of the mean size). Their spread doesn't show this error, and how it's shared among the steps is unknown.", "A random 162 steps were searched again on PET-MAD alone, about three times as hard and from another seed. In rev-vdW-DF2 its top was over 0.1 eV lower (about 14% of a typical barrier) in 24, and that much higher in 11. Only 10 of the lower ones were converged saddles that lead to the products, and those were at most 0.5 eV lower.", "As a test of the program alone, VASP made r²SCAN+rVV10 single points on the same structures for 1099 steps of smaller fragments without spin. Its barriers differed from our DFT code's by a mean 0.004 eV (0.6% of their mean size), and by at most 0.03."], "outcome": "Its barrier is unknown, which doesn't show that the step is slow. DFT converged no saddle on the lowest proposed path, and gave no sound estimate of its top.", "reaction_energy_eV": {"rev-vdW-DF2": -0.02, "r²SCAN+rVV10": -0.01, "optB88-vdW": -0.06, "RPBE": -0.36, "range": "0.35 eV, 311% of their mean size (0.05 eV without RPBE)", "signs": "too near zero to tell"}, "doubts": ["Some of these results are doubtful; see the notes after them."], "notes_on_the_results": {"doubts": ["AlI2* has a pose 0.26 eV lower in rev-vdW-DF2 that counts as broken, though its Al–I distance is only 3.53 Å, so its energy depends on where a bond is taken to end."]}, "run_times": ["a search for a fragment's poses with the learned potential PET-MAD (68 atoms): 455 s on 16 vCPUs (Intel Xeon).", "a search for a step's saddles with the learned potential PET-MAD (68 atoms): 1,948 s on 16 vCPUs (AMD EPYC).", "rev-vdW-DF2 search for a saddle and its ends in our DFT code, with the learned potential PET-MAD choosing the steps (68 atoms): 195 s on 16 vCPUs (AMD EPYC).", "rev-vdW-DF2 relaxation of a slab in our DFT code (64 atoms): 21 s on 16 vCPUs (AMD EPYC).", "rev-vdW-DF2 single point on a slab in our DFT code, with a search for lower electronic states, 2 runs (64 atoms): 12 to 153 s each on 16 vCPUs (AMD EPYC).", "r²SCAN+rVV10 single point on a slab in our DFT code, with a search for lower electronic states (64 atoms): 72 s on 16 vCPUs (AMD EPYC).", "optB88-vdW single point on a slab in our DFT code, with a search for lower electronic states (64 atoms): 21 s on 16 vCPUs (AMD EPYC).", "RPBE single point on a slab in our DFT code, with a search for lower electronic states (64 atoms): 18 s on 16 vCPUs (AMD EPYC).", "rev-vdW-DF2 relaxation of a held top in our DFT code, with the learned potential PET-MAD choosing the steps (68 atoms): 79 s on 16 vCPUs (AMD EPYC)."]}